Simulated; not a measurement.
{"formula": "Mg0.5Zn0.5SiP2", "space_group": "I-42d", "property": "random alloy", "of": {"alloy": "Mg1-xZnxSiP2", "x": 0.5}, "method": {"name": "r²SCAN on a special quasirandom cell of 128 atoms, at 0 K and without the entropy of mixing; the gap is HSE06's without spin–orbit coupling, self-consistent on one k-point, plus what a dense mesh adds in the end members, and with degenerate band edges averaged", "program": "The DFT code, and icet 4.0 for the arrangement", "known_error": "In our tests on 14 alloys of tetrahedral semiconductors, the gap (with spin–orbit coupling, where that was calculated) was on average 0.2 eV narrower than the measured one (mostly at low temperature); outside the nitrides the bowing was on average 0.1 eV off, and usually too small; and six alloys' interaction parameters lay on average 0.03 eV from those fitted to phase diagrams, usually above."}, "notes": ["A point with no name holds a band edge of an end member, and in the alloy may lie on a valley's slope.", "The distances are means over each shared site's 4 nearest atoms.", "The formation energy is relative to hcp Mg, hcp Zn, diamond Si and black P (measured enthalpies usually start from red P or else from white P, which lies higher).", "Coordinates of k are in the reciprocal axes of the conventional cell."], "values": {"band_gap_eV": 2.01, "band_gap_with_spin_orbit_eV": 2.01, "gap_type": "direct", "valence_top_at": "Γ", "conduction_bottom_at": "Γ", "gaps_to_the_conduction_edge_at_other_points_eV": {"near k = (0.1, 0, 1)": 2.28}, "bowing_at_this_x_eV": -0.07, "end_members_gaps_in_this_structure_eV": {"MgSiP2": 2.0, "ZnSiP2": 1.98}, "mixing_energy_meV_per_atom": 12.5, "interaction_parameter_eV_per_shared_site": 0.201, "formation_energy_eV_per_atom": -0.453, "density_g_per_cm3": 2.81, "volume_Å3_per_atom": 19.89, "volume_above_vegards_law_percent": 0.0, "mean_nearest_neighbour_distances_Å": {"Mg–P": 2.51, "Zn–P": 2.4}}, "structure": {"cell": {"a": 5.528, "c": 10.415}, "sites": [[{"Mg": 0.5, "Zn": 0.5}, "4a", 0, 0, 0], ["Si", "4b", 0, 0, 0.5], ["P", "8d", 0.2798, 0.25, 0.125]], "relaxed_in": "r²SCAN", "starting_structure": "one between the relaxed MgSiP2 and ZnSiP2, both begun in the structure of MgSiP2, which is a calculated one from the Open Quantum Materials Database"}, "ground_state": {"method": "r²SCAN", "program": "dft", "energy_above_hull_meV_per_atom": 13}, "notes_on_the_results": {"notes": ["The structure is the supercell's average, in MgSiP2's symmetry, and the atoms lie up to 0.14 Å from its sites. A learned potential took the relaxation's first steps, and DFT finished it."]}, "run_times": {"this_property": ["r²SCAN single point, 2 runs (8 atoms): 9 s (245 k-points) and 12 s (75 k-points, spin-polarised) on 4 vCPUs (Intel Xeon).", "r²SCAN relaxation (8 atoms, 75 k-points, 5 steps): 9 s on 4 vCPUs (Intel Xeon 6975P-C).", "r²SCAN single point with band energies, 2 runs (8 atoms, 75 k-points): 7 s (bands at 3 k-points) and 12 s (bands at 59 k-points) on 4 vCPUs (Intel Xeon).", "The learned potential PET-MAD, first guess at the structure, which DFT may not use (8 atoms): 14 s on 4 vCPUs (AMD EPYC).", "r²SCAN single point, 5 runs (8 atoms): from 6 s (75 k-points, spin-polarised) to 10 s (128 k-points) on 4 vCPUs (AMD EPYC), summing to 40 s.", "r²SCAN relaxation, 3 runs (8 atoms): from 6 s (36 k-points, 2 steps) to 10 s (36 k-points, 5 steps) on 4 vCPUs (AMD EPYC), summing to 25 s.", "r²SCAN relaxation (128 atoms, 2×2×2 k-mesh, 5 steps): 86 s on 16 vCPUs (AMD EPYC).", "r²SCAN single point with band energies, 4 runs (8 atoms): from 5 s (75 k-points, bands at 11 k-points) to 9 s (75 k-points, bands at 61 k-points) on 4 vCPUs (AMD EPYC), summing to 27 s.", "r²SCAN single point with band energies (128 atoms, 1 k-point, bands at 9 k-points): 86 s on 16 vCPUs (AMD EPYC).", "The learned potential PET-MAD, relaxations of the shaken end members, with the choice of their supercell (128 atoms): 1.8 min on 4 vCPUs (AMD EPYC).", "HSE06 single point with band energies, 4 runs (8 atoms, bands at 5 k-points): from 11 s (75 k-points) to 13 s (16 k-points) on 16 vCPUs (AMD EPYC), summing to 49 s.", "icet and the learned potential PET-MAD, search for a special quasirandom structure, and its relaxation to start DFT from (128 atoms): 91 s on 4 vCPUs (AMD EPYC).", "r²SCAN+SOC single point with band energies, 2 runs (8 atoms, 16 k-points, bands at 5 k-points): 10 to 12 s each on 4 vCPUs (AMD EPYC).", "HSE06 single point with unfolded bands (128 atoms, 1 k-point, bands at 3 k-points): 21 min on 32 vCPUs (Intel Xeon).", "Together these used 13 vCPU-hours.", "Its runs, timed or not, include those on its pure end members."]}}